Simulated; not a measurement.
{"formula": "Mg4Rh5Sn", "space_group": "P4/mmm", "property": "Mössbauer parameters", "of": {"nucleus": "119Sn"}, "method": {"name": "r²SCAN", "program": "dft", "known_error": "In our tests its isomer shifts missed 27 measured ones by 0.12 mm/s on average, and its splittings were typically a quarter off, and too large for tin(II)."}, "notes": ["The parameters are for atoms at rest. Velocities are for the γ ray of 23.87 keV. The splitting has the sign of eQVzz, for the excited level's tabulated quadrupole moment Q of −132 mb (Stone, IAEA, INDC(NDS)-0833, 2021).", "The isomer shift is against CaSnO₃ or SnO₂, from the density at the nucleus by a straight line that is fitted to the measured shifts of 27 sites. How well it ranks similar crystals hasn't been tested.", "Spin–orbit coupling is left out, which can move the gradients at and beside Sn. In our tests it moved some heavy elements' by next to nothing, and Bi's in Bi₂Se₃ by over half."], "values": {"sites": {"Sn": {"isomer_shift_mm_per_s": 1.21, "quadrupole_splitting_mm_per_s": 0.42, "Vzz_1e21_V_per_m2": -5.12, "asymmetry": 0, "Vzz_axis": "along c"}}}, "structure": {"cell": {"a": 3.129, "c": 15.486}, "sites": [["Mg", "2g", 0, 0, 0.0981], ["Mg", "2g", 0, 0, 0.2925], ["Rh", "1c", 0.5, 0.5, 0], ["Rh", "2h", 0.5, 0.5, 0.1966], ["Rh", "2h", 0.5, 0.5, 0.4004], ["Sn", "1b", 0, 0, 0.5]], "relaxed_in": "r²SCAN", "starting_structure": "a calculated one from the Alexandria database"}, "ground_state": {"method": "r²SCAN", "program": "dft", "energy_above_hull_meV_per_atom": 75, "magnetic_order": "none"}, "notes_on_the_results": {"notes": ["By Löwdin's projections, Sn's valence shell holds 1.25 s and 2.77 p electrons, of which the p orbital along the axis of Vzz holds 1.03 electrons, and the two across it 0.87 each on average. These counts move charge from anions to cations, so they compare only between sites with like neighbours, and to about 0.03 electron. In our tests an imbalance of under 0.2 electron followed the gradient poorly. In a few test crystals an s electron was worth about +3.6 mm/s of shift, and a p electron −0.4."]}, "run_times": {"this_property": ["r²SCAN single point with electric field gradients (10 atoms, 2,646 k-points): 15 s on 16 vCPUs (AMD EPYC).", "r²SCAN single point with electric field gradients (10 atoms, 1,200 k-points): 25 s on 4 vCPUs (AMD EPYC).", "r²SCAN single point (10 atoms, 576 k-points): 23 s on 4 vCPUs (AMD EPYC).", "Together these used 7.2 vCPU-minutes."]}}